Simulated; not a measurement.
{"property": "adsorption energy", "adsorbate": "AlCl3", "adsorbate_name": "aluminium trichloride", "adsorbate_formula": "AlCl3", "surface": "bare amorphous InGaZnO₄", "series": ["Adsorption of the methylaluminium chlorides on bare amorphous InGaZnO₄, changing the number of Cl", "Adsorption of compounds of Al on bare amorphous InGaZnO₄, changing the ligands", "Adsorption of the compounds MCl3 on bare amorphous InGaZnO₄, changing the central atom M"], "definition": "The energy of the slab with one adsorbate, less those of the relaxed clean slab and the free adsorbate, so that a negative one means binding. It has no zero-point, thermal or spin–orbit term.", "method": "Plane-wave PAW DFT, with a dipole correction and Gaussian smearing of 0.01 eV, extrapolated to none. r²SCAN+rVV10 relaxed the slabs at a cutoff of 570 eV with the Γ point. rev-vdW-DF2, RPBE-D3, HSE06-D3 and ωB97M-V are self-consistent single points on those structures, at 510 eV (570 for ωB97M-V). D3 is the dftd3 library's, with zero damping for RPBE and Becke–Johnson damping for HSE06. The free adsorbate is in a box, at Γ. The DFT code's cutoffs are the middle of a smooth edge, and its single points have its search for lower electronic states. The slab's runs have no spin, and that with the adsorbate was tested for a magnetic state.", "slab": "The slab was cut from a glass that the learned potential PET-MAD-S 1.6 quenched from the melt, and that r²SCAN+rVV10 relaxed to zero stress. Its lower part is held, and carries three split water molecules. That potential placed the water, and annealed the slab, and r²SCAN+rVV10 then chose among several forms. Its cell has 51 O, 12 Zn, 12 In, 12 Ga and 6 H, and one adsorbate on one side, which is 0.86 per nm².", "search": "The learned potential PET-MAD with D3 and another learned potential proposed poses from 208 starts and 48 further moves. DFT took a few steps in 10 trials, and went on to relax 2. The search was for the whole molecule, and didn't look for its reactions, whose products may lie much lower. Starts were put in contact, so a barrier may lie between the gas and a structure here.", "known_errors": "Against 25 measured energies of small molecules on bare MgO, TiO₂ and ZnO, r²SCAN+rVV10 passed our check. It missed them by 0.12 eV on average (20% of their mean), always binding too strongly, and changes between like cases by 0.08 eV (23%). The other methods' errors in the energies were 9% in rev-vdW-DF2, 17% in RPBE-D3, 24% in HSE06-D3 and 19% in ωB97M-V. None of those adsorbates had Al or Cl, so this case counts as unchecked. In 76 adsorptions of molecules on silicon and, less often, its oxide and nitride, mostly weak ones, the mean differences from our values corrected to CCSD(T) were 8% (0.05 eV) for r²SCAN+rVV10, 10% for rev-vdW-DF2, 12% for ωB97M-V, 15% for RPBE-D3 and 17% for HSE06-D3. In 70 random cases, two searches that were at least as thorough as this one differed by over 0.05 eV in five (by up to 1.2 eV, or about 50%), and in a sixth only one of them found a minimum with the molecule whole. So a lower structure is missed in a few per cent or more. In 25 cases, 1.3 to 2 times the area moved the energy by 0.02 eV on average (1%), and 0.19 at most. In 27 cases on nine crystalline faces, a slab half as thick again moved it by 0.01 eV on average (1%) and 0.08 at most, but on rutile TiO₂(110) the thickness moved it by up to 0.3 eV (12%). ", "notes": ["This is one patch of 1.2 nm² of one glass, whose sites differ from each other and from other patches'.", "The energies count from a single molecule, but its vapour can be largely dimers or larger clusters, from which it would bind less strongly."], "adsorption_energy_eV": {"r²SCAN+rVV10": -3.91, "rev-vdW-DF2": -3.36, "RPBE-D3": -3.04, "HSE06-D3": -3.99, "ωB97M-V": -3.98}, "agreement": "The 5 functionals agree on the sign. They span 0.95 eV, or 24% of r²SCAN+rVV10's value.", "the_same_from_half_of_Al2Cl6_eV": {"r²SCAN+rVV10": -3.19, "rev-vdW-DF2": -2.73, "RPBE-D3": -2.47, "HSE06-D3": -3.27, "ωB97M-V": -3.29}, "log10_of_the_desorption_rate_per_s": {"about": "Only an estimate, which takes the binding energy for the barrier. Its prefactor of 1e16 per second is assumed, and could be off by two or three powers of ten. Each 0.1 eV of error in the energy is about another, and r²SCAN+rVV10 mostly binds too strongly, so the true rate is probably higher, and may lie outside the range. A reaction may come first.", "150 °C": {"r²SCAN+rVV10": -31, "range_over_the_functionals": [-32, -20]}, "300 °C": {"r²SCAN+rVV10": -18, "range_over_the_functionals": [-19, -11]}}, "in_r²SCAN+rVV10": {"geometry": {"about": "A bond here is a distance within 0.4 Å of the sum of two covalent radii, or 0.3 Å with H.", "binding": "Its Al is bonded to 2 O of the surface; 1 of its Cl is bonded to 1 Zn of the surface; 1 of its Cl is bonded to 1 In of the surface.", "bonds_to_the_surface": {"adsorbate Al (which had bonds to 3 Cl) to surface O (which had bonds to 1 Ga and 1 In)": {"ang": [1.82], "bond_index_ICOBI": [0.5]}, "adsorbate Al (which had bonds to 3 Cl) to surface O (which had bonds to 1 Ga, 1 In and 1 Zn)": {"ang": [1.85], "bond_index_ICOBI": [0.48]}, "adsorbate Cl (which had bonds to 1 Al) to surface Zn (which had bonds to 3 O)": {"ang": [2.24], "bond_index_ICOBI": [0.27]}, "adsorbate Cl (which had bonds to 1 Al) to surface In (which had bonds to 4 O)": {"ang": [2.59], "bond_index_ICOBI": [0.42]}}, "height_of_its_lowest_Al_over_the_outermost_O_ang": 0.32, "its_most_changed_bonds_free_and_adsorbed_ang": {"Al–Cl": [[2.066, 2.432], [2.066, 2.344], [2.066, 2.157]]}, "angles_free_and_adsorbed_deg": {"at its bonded Al": [[120.0, 120.0, 120.0], [81.5, 93.2, 139.1]]}, "largest_move_in_the_slab_but_for_H_ang": {"O": 0.42}, "shortest_distance_to_its_periodic_images_ang": 7.35}, "parts_of_the_energy_eV": {"straining_the_slab": 1.14, "straining_the_adsorbate": 2.98, "joining_the_two_in_those_shapes": -8.03}, "rVV10's_term_within_the_whole_eV": -0.45, "bader_charges_e": {"net_on_the_adsorbate's_atoms": 0.27, "at_its_closest_bonds_before_and_after": {"surface O (which had bonds to 1 Ga and 1 In)": [-1.18, -1.42], "adsorbate Al (which had bonds to 3 Cl)": [2.44, 2.53], "surface O (which had bonds to 1 Ga, 1 In and 1 Zn)": [-1.27, -1.45], "surface Zn (which had bonds to 3 O)": [1.28, 1.26]}}, "dipole_of_the_free_adsorbate_debye": 0.0, "shift_of_the_vacuum_level_on_adsorption_eV": 0.37, "vibrations": {"about": "Harmonic and unscaled. The slab is fixed but for atoms bonded to the adsorbate (unless 6.5 or more times as heavy as their partner), so some modes are partly the slab's. The zero-point change is with all of it fixed. The adsorbed list has only modes with over 12% of their kinetic energy on the adsorbate, so it may lack the Al–O stretching against the surface, in which mostly the slab's lighter atom moves. Modes against the surface are rough, and those under 100 cm⁻¹ aren't listed.", "free_per_cm": [626, 624, 385, 200, 146, 145], "adsorbed_per_cm": [601, 565, 509, 483, 430, 394, 364, 308, 267, 244, 238, 227, 214, 182, 170, 162, 140, 117, 113], "change_of_zero_point_energy_on_adsorption_eV": 0.04}, "other_relaxed_structures": [{"binding": "Its Al is bonded to 1 O of the surface; 1 of its Cl is bonded to 1 Zn of the surface; 1 of its Cl is bonded to 1 In of the surface.", "closest_bonds": ["adsorbate Al (which had bonds to 3 Cl) to surface O (which had bonds to 1 Ga and 1 In), 1.75 Å", "adsorbate Cl (which had bonds to 1 Al) to surface Zn (which had bonds to 3 O), 2.36 Å"], "energy_from_the_same_zero_eV": -3.4}], "structure": {"about": "In Å, from the slab's nearest atom, with z along the outward normal.", "cell_ang": [[10.829, 0.0, 0.0], [0.318, 10.751, 0.0], [0.0, 0.0, 32.0]], "adsorbate": ["Al -1.02 -1.47 0.32", "Cl -2.74 -0.48 1.18", "Cl -1.84 -3.69 0.88", "Cl 1.01 -2.42 1.01"], "nearest_atoms_of_the_slab": ["O 0.00 0.00 0.00", "O -1.60 -1.71 -1.43", "Zn -2.06 -3.71 -1.35", "In 1.79 -0.74 -0.79", "Ga -2.81 -0.30 -1.91", "O 1.15 -2.17 -2.15", "O -2.17 1.36 -1.45", "Ga -0.31 1.40 -1.12", "Zn 1.34 -4.03 -2.03", "O -3.88 -3.81 -1.91", "O -0.67 -4.85 -2.19", "O -3.98 -6.57 -0.08", "O -4.52 -0.82 -2.10", "O 3.68 -0.21 -0.62", "In -0.41 -1.70 -3.47"]}}, "orbital_levels_from_the_vacuum_eV": {"about": "A thin slab's edges differ from a thick crystal's, and may be those of either face. An empty level within 1.2 eV of the vacuum is left out.", "r²SCAN+rVV10": {"clean_slab_over_the_whole_zone": {"highest_filled": -7.22, "lowest_empty": -5.28}, "free_adsorbate": {"highest_filled": -8.32, "lowest_empty": -1.8}, "with_the_adsorbate_on_the_mesh": {"highest_filled": -7.67, "lowest_empty": -5.64, "shares_of_those_on_the_adsorbate": [0.01, 0.01]}}, "HSE06": {"clean_slab_over_the_whole_zone": {"highest_filled": -8.01, "lowest_empty": -4.99}, "free_adsorbate": {"highest_filled": -9.01, "lowest_empty": -1.85}, "with_the_adsorbate_on_the_mesh": {"highest_filled": -8.53, "lowest_empty": -5.36, "shares_of_those_on_the_adsorbate": [0.02, 0.01]}}}, "runs_below": "They are those on the slab with its adsorbate, and any that ran out of memory. The references' had like inputs, and are left out with their warnings. The first steps were stopped after six on purpose, which the DFT code can call a failure.", "run_times": ["relaxations with a learned potential, and not DFT (97 atoms): 30 s on one shared H100.", "search for poses with the learned potential PET-MAD-S 1.6.0 and D3 (97 atoms): 1,012 s on 16 vCPUs (AMD EPYC).", "r²SCAN+rVV10 first steps from several poses in the DFT code, 3 runs (97 atoms): 195 to 396 s each on 8 vCPUs (AMD EPYC).", "r²SCAN+rVV10 relaxation, 2 runs (97 atoms): 142 to 219 s each on 8 vCPUs (AMD EPYC).", "r²SCAN+rVV10 forces at displaced structures, for vibrations, in the DFT code (97 atoms): 1,569 s on 8 vCPUs (AMD EPYC).", "r²SCAN+rVV10 single point, 2 runs (97 atoms): 145 to 204 s each on 8 vCPUs (AMD EPYC).", "rev-vdW-DF2 and RPBE single points (97 atoms): 40 s on 8 vCPUs (AMD EPYC).", "HSE06 single point (97 atoms): 20 s on one H200.", "ωB97M-V single point (97 atoms): 18 s on one H200."]}